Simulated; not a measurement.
{"series": "Ions by the loss of Cl from WCl3X, in the gas", "what_changes": "the ligand X", "about": "These values are gathered from the members' own records, and the series may have further members that aren't given here. A pair of members is compared in the methods that have both. The methods disagree on it if two put it in opposite orders, each by more than any stated margin, and it's otherwise too close to tell if one is within that margin. Signs are counted likewise. A percentage is null where the mean size is within the margin. Agreement between methods doesn't show that they're right.", "quantities": [{"quantity": "the threshold at 0 K of dissociative attachment, with the electron on what is lost, in eV", "methods_and_checks": ["A threshold is the least energy that an electron has to bring for the parts at rest, with no barrier or resonance calculated, and a negative one means that the step gives out energy. Single points in PySCF, in a triple-zeta basis with diffuse functions (quadruple zeta for CCSD(T)), on ωB97X-D3(BJ) structures, with a shared spin–orbit shift and, unless the value is vertical, zero-point energy. A member may never have been made. Each ion has the lowest form that any start reached. Other isomers weren't searched for, and may lie lower. Thresholds of attachment aren't checked against measurements."], "members": [{"member": "e⁻ + WHCl3 → WHCl2 + Cl⁻ (X = H)", "ωB97M-V": 0.69, "PBE0-D3(BJ)": 0.76, "r²SCAN-D4": 0.87, "B2GP-PLYP-D3(BJ)": 0.85, "CCSD(T)": 0.7}, {"member": "e⁻ + WFCl3 → WFCl2 + Cl⁻ (X = F)", "ωB97M-V": 0.2, "PBE0-D3(BJ)": 0.28, "r²SCAN-D4": 0.39, "B2GP-PLYP-D3(BJ)": 0.34, "CCSD(T)": 0.17}, {"member": "e⁻ + WCl4 → WCl3 + Cl⁻ (X = Cl)", "ωB97M-V": 0.21, "PBE0-D3(BJ)": 0.32, "r²SCAN-D4": 0.45, "B2GP-PLYP-D3(BJ)": 0.4, "CCSD(T)": 0.21}, {"member": "e⁻ + WCl3Br → WCl2Br + Cl⁻ (X = Br)", "ωB97M-V": 0.23, "PBE0-D3(BJ)": 0.35, "r²SCAN-D4": 0.47, "B2GP-PLYP-D3(BJ)": 0.44, "CCSD(T)": 0.23}, {"member": "e⁻ + WCl3(NH2) → WCl2(NH2) + Cl⁻ (X = NH2, amido)", "ωB97M-V": 0.18, "PBE0-D3(BJ)": 0.24, "r²SCAN-D4": 0.32, "B2GP-PLYP-D3(BJ)": 0.32, "CCSD(T)": 0.16}, {"member": "e⁻ + WCl3(OH) → WCl2(OH) + Cl⁻ (X = OH, hydroxo)", "ωB97M-V": 0.18, "PBE0-D3(BJ)": 0.25, "r²SCAN-D4": 0.33, "B2GP-PLYP-D3(BJ)": 0.32, "CCSD(T)": 0.15}], "agreement": {"margin": 0.05, "all methods": {"on_each_member's_sign": {"agree": 6, "disagree": 0}, "on_each_pair's_order": {"agree": 5, "disagree": 0, "too_close_to_tell": 10}}, "PBE0-D3(BJ) against ωB97M-V": {"on_each_member's_sign": {"agree": 6, "disagree": 0}, "on_each_pair's_order": {"agree": 5, "disagree": 0, "too_close_to_tell": 10}, "mean_difference": 0.085, "mean_absolute_difference_as_percent_of_the_mean_size": 30.2, "mean_absolute_difference_in_changes_between_members_as_percent_of_their_mean_size": 15.9}, "r²SCAN-D4 against ωB97M-V": {"on_each_member's_sign": {"agree": 6, "disagree": 0}, "on_each_pair's_order": {"agree": 5, "disagree": 0, "too_close_to_tell": 10}, "mean_difference": 0.19, "mean_absolute_difference_as_percent_of_the_mean_size": 67.5, "mean_absolute_difference_in_changes_between_members_as_percent_of_their_mean_size": 28.8}, "B2GP-PLYP-D3(BJ) against ωB97M-V": {"on_each_member's_sign": {"agree": 6, "disagree": 0}, "on_each_pair's_order": {"agree": 5, "disagree": 0, "too_close_to_tell": 10}, "mean_difference": 0.163, "mean_absolute_difference_as_percent_of_the_mean_size": 58.0, "mean_absolute_difference_in_changes_between_members_as_percent_of_their_mean_size": 19.2}, "CCSD(T) against ωB97M-V": {"on_each_member's_sign": {"agree": 6, "disagree": 0}, "on_each_pair's_order": {"agree": 5, "disagree": 0, "too_close_to_tell": 10}, "mean_difference": -0.0117, "mean_absolute_difference_as_percent_of_the_mean_size": 5.3, "mean_absolute_difference_in_changes_between_members_as_percent_of_their_mean_size": 11.4}}}, {"quantity": "the threshold at 0 K of dissociative ionisation, in eV", "methods_and_checks": ["A threshold is the least energy that an electron has to bring for the parts at rest, with no barrier or resonance calculated, and a negative one means that the step gives out energy. Single points in PySCF, in a triple-zeta basis with diffuse functions (quadruple zeta for CCSD(T)), on ωB97X-D3(BJ) structures, with a shared spin–orbit shift and, unless the value is vertical, zero-point energy. A member may never have been made. Each ion has the lowest form that any start reached. Other isomers weren't searched for, and may lie lower. The check that follows covers only the members that are marked as within it. On 16 measured thresholds of dissociative ionisation (of halomethanes, three hydrides and three carbonyls), ωB97M-V is off by a mean of 0.25 eV (2.1%), which passes the limit of 3% that was set beforehand, as do its trends."], "members": [{"member": "e⁻ + WHCl3 → WHCl2⁺ + Cl + 2 e⁻ (X = H)", "ωB97M-V": 12.44, "PBE0-D3(BJ)": 12.41, "r²SCAN-D4": 12.44, "B2GP-PLYP-D3(BJ)": 12.39, "CCSD(T)": 12.33}, {"member": "e⁻ + WFCl3 → WFCl2⁺ + Cl + 2 e⁻ (X = F)", "note": "The singlet of WFCl2⁺ lies too close to its triplet to be sure of its spin.", "ωB97M-V": 12.12, "PBE0-D3(BJ)": 12.08, "r²SCAN-D4": 12.09, "B2GP-PLYP-D3(BJ)": 12.06, "CCSD(T)": 12.02}, {"member": "e⁻ + WCl4 → WCl3⁺ + Cl + 2 e⁻ (X = Cl)", "note": "The singlet of WCl3⁺ lies too close to its triplet to be sure of its spin.", "ωB97M-V": 12.11, "PBE0-D3(BJ)": 12.07, "r²SCAN-D4": 12.09, "B2GP-PLYP-D3(BJ)": 12.05, "CCSD(T)": 11.99}, {"member": "e⁻ + WCl3Br → WCl2Br⁺ + Cl + 2 e⁻ (X = Br)", "note": "The singlet of WCl2Br⁺ lies too close to its triplet to be sure of its spin.", "ωB97M-V": 12.04, "PBE0-D3(BJ)": 11.99, "r²SCAN-D4": 12.01, "B2GP-PLYP-D3(BJ)": 11.96, "CCSD(T)": 11.91}, {"member": "e⁻ + WCl3(NH2) → WCl2(NH2)⁺ + Cl + 2 e⁻ (X = NH2, amido)", "note": "The singlet of WCl2(NH2)⁺ lies too close to its triplet to be sure of its spin.", "ωB97M-V": 11.47, "PBE0-D3(BJ)": 11.4, "r²SCAN-D4": 11.4, "B2GP-PLYP-D3(BJ)": 11.41, "CCSD(T)": 11.37}, {"member": "e⁻ + WCl3(OH) → WCl2(OH)⁺ + Cl + 2 e⁻ (X = OH, hydroxo)", "note": "The singlet of WCl2(OH)⁺ lies too close to its triplet to be sure of its spin.", "ωB97M-V": 11.47, "PBE0-D3(BJ)": 11.43, "r²SCAN-D4": 11.45, "B2GP-PLYP-D3(BJ)": 11.4, "CCSD(T)": 11.37}], "agreement": {"margin": 0.05, "all methods": {"on_each_member's_sign": {"agree": 6, "disagree": 0}, "on_each_pair's_order": {"agree": 13, "disagree": 0, "too_close_to_tell": 2}}, "PBE0-D3(BJ) against ωB97M-V": {"on_each_member's_sign": {"agree": 6, "disagree": 0}, "on_each_pair's_order": {"agree": 13, "disagree": 0, "too_close_to_tell": 2}, "mean_difference": -0.045, "mean_absolute_difference_as_percent_of_the_mean_size": 0.4, "mean_absolute_difference_in_changes_between_members_as_percent_of_their_mean_size": 3.3}, "r²SCAN-D4 against ωB97M-V": {"on_each_member's_sign": {"agree": 6, "disagree": 0}, "on_each_pair's_order": {"agree": 13, "disagree": 0, "too_close_to_tell": 2}, "mean_difference": -0.0283, "mean_absolute_difference_as_percent_of_the_mean_size": 0.2, "mean_absolute_difference_in_changes_between_members_as_percent_of_their_mean_size": 5.7}, "B2GP-PLYP-D3(BJ) against ωB97M-V": {"on_each_member's_sign": {"agree": 6, "disagree": 0}, "on_each_pair's_order": {"agree": 13, "disagree": 0, "too_close_to_tell": 2}, "mean_difference": -0.0633, "mean_absolute_difference_as_percent_of_the_mean_size": 0.5, "mean_absolute_difference_in_changes_between_members_as_percent_of_their_mean_size": 2.6}, "CCSD(T) against ωB97M-V": {"on_each_member's_sign": {"agree": 6, "disagree": 0}, "on_each_pair's_order": {"agree": 13, "disagree": 0, "too_close_to_tell": 2}, "mean_difference": -0.11, "mean_absolute_difference_as_percent_of_the_mean_size": 0.9, "mean_absolute_difference_in_changes_between_members_as_percent_of_their_mean_size": 3.2}}}, {"quantity": "the threshold at 0 K of dissociative attachment, with the electron on what remains, in eV", "methods_and_checks": ["A threshold is the least energy that an electron has to bring for the parts at rest, with no barrier or resonance calculated, and a negative one means that the step gives out energy. Single points in PySCF, in a triple-zeta basis with diffuse functions (quadruple zeta for CCSD(T)), on ωB97X-D3(BJ) structures, with a shared spin–orbit shift and, unless the value is vertical, zero-point energy. A member may never have been made. Each ion has the lowest form that any start reached. Other isomers weren't searched for, and may lie lower. Thresholds of attachment aren't checked against measurements."], "members": [{"member": "e⁻ + WHCl3 → WHCl2⁻ + Cl (X = H)", "ωB97M-V": 2.49, "PBE0-D3(BJ)": 2.51, "r²SCAN-D4": 2.69, "B2GP-PLYP-D3(BJ)": 2.65, "CCSD(T)": 2.41}, {"member": "e⁻ + WFCl3 → WFCl2⁻ + Cl (X = F)", "note": "The triplet of WFCl2⁻ lies too close to its quintet to be sure of its spin.", "ωB97M-V": 2.3, "PBE0-D3(BJ)": 2.34, "r²SCAN-D4": 2.54, "B2GP-PLYP-D3(BJ)": 2.43, "CCSD(T)": 2.18}, {"member": "e⁻ + WCl4 → WCl3⁻ + Cl (X = Cl)", "ωB97M-V": 1.96, "PBE0-D3(BJ)": 2.06, "r²SCAN-D4": 2.29, "B2GP-PLYP-D3(BJ)": 2.17, "CCSD(T)": 1.88}, {"member": "e⁻ + WCl3Br → WCl2Br⁻ + Cl (X = Br)", "ωB97M-V": 1.87, "PBE0-D3(BJ)": 1.99, "r²SCAN-D4": 2.23, "B2GP-PLYP-D3(BJ)": 2.12, "CCSD(T)": 1.81}, {"member": "e⁻ + WCl3(NH2) → WCl2(NH2)⁻ + Cl (X = NH2, amido)", "note": "The methods disagree on the spin of WCl2(NH2)⁻: the quintet is lower in PBE0-D3(BJ), by up to 0.06 eV. The relaxed WCl2(NH2)⁻ is taken as the triplet in every method.", "ωB97M-V": 2.74, "PBE0-D3(BJ)": 2.88, "r²SCAN-D4": 2.99, "B2GP-PLYP-D3(BJ)": 2.75, "CCSD(T)": 2.55}, {"member": "e⁻ + WCl3(OH) → WCl2(OH)⁻ + Cl (X = OH, hydroxo)", "note": "The methods disagree on the spin of WCl2(OH)⁻: the quintet is lower in PBE0-D3(BJ) and r²SCAN-D4, by up to 0.08 eV. The relaxed WCl2(OH)⁻ is taken as the triplet in every method.", "ωB97M-V": 2.51, "PBE0-D3(BJ)": 2.66, "r²SCAN-D4": 2.76, "B2GP-PLYP-D3(BJ)": 2.52, "CCSD(T)": 2.32}], "agreement": {"margin": 0.05, "all methods": {"on_each_member's_sign": {"agree": 6, "disagree": 0}, "on_each_pair's_order": {"agree": 13, "disagree": 1, "too_close_to_tell": 1}}, "PBE0-D3(BJ) against ωB97M-V": {"on_each_member's_sign": {"agree": 6, "disagree": 0}, "on_each_pair's_order": {"agree": 14, "disagree": 0, "too_close_to_tell": 1}, "mean_difference": 0.095, "mean_absolute_difference_as_percent_of_the_mean_size": 4.1, "mean_absolute_difference_in_changes_between_members_as_percent_of_their_mean_size": 15.7}, "r²SCAN-D4 against ωB97M-V": {"on_each_member's_sign": {"agree": 6, "disagree": 0}, "on_each_pair's_order": {"agree": 14, "disagree": 0, "too_close_to_tell": 1}, "mean_difference": 0.272, "mean_absolute_difference_as_percent_of_the_mean_size": 11.8, "mean_absolute_difference_in_changes_between_members_as_percent_of_their_mean_size": 17.3}, "B2GP-PLYP-D3(BJ) against ωB97M-V": {"on_each_member's_sign": {"agree": 6, "disagree": 0}, "on_each_pair's_order": {"agree": 13, "disagree": 0, "too_close_to_tell": 2}, "mean_difference": 0.128, "mean_absolute_difference_as_percent_of_the_mean_size": 5.6, "mean_absolute_difference_in_changes_between_members_as_percent_of_their_mean_size": 29.6}, "CCSD(T) against ωB97M-V": {"on_each_member's_sign": {"agree": 6, "disagree": 0}, "on_each_pair's_order": {"agree": 14, "disagree": 0, "too_close_to_tell": 1}, "mean_difference": -0.12, "mean_absolute_difference_as_percent_of_the_mean_size": 5.2, "mean_absolute_difference_in_changes_between_members_as_percent_of_their_mean_size": 16.5}}}]}